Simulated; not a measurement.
{"formula": "Y2MgRu2", "space_group": "Immm", "property": "magnetic ordering temperature, exchange couplings and magnons", "method": {"name": "r²SCAN linear response, with a classical Monte Carlo", "program": "The DFT code and UppASD 6.0.2"}, "notes": ["The spins are turned slightly, with all the electrons free to relax, and the energy is mapped on E = −Σ J e·e over pairs of unit vectors, so a positive J favours parallel spins.", "The Curie–Weiss temperature is much rougher than an ordering temperature, and can have the wrong sign where couplings compete.", "A coupling's neighbours are the number of such pairs that an atom of its first site has, on average."], "caution": "Some of these results are doubtful; see the notes after them.", "structure": {"cell": {"a": 4.411, "b": 5.725, "c": 8.354}, "sites": [["Y", "4i", 0, 0, 0.2944], ["Mg", "2b", 0, 0.5, 0.5], ["Ru", "4g", 0, 0.2858, 0]], "relaxed_in": "r²SCAN", "starting_structure": "a calculated one from the Alexandria database"}, "values": {"neel_temperature_K": 86, "mean_field_temperature_K": 196, "curie_weiss_temperature_K": 180, "model_keeps_the_order": true, "magnon_bandwidth_meV": 409, "fastest_magnon_speed_km_per_s": 33, "mean_spins_with_what_they_induce_μB": {"Ru": 0.41}, "chief_couplings": [{"pair": "Ru–Ru", "distance_Å": 2.45, "neighbours": 1, "spins": "parallel", "J_meV": 29.3}, {"pair": "Ru–Ru", "distance_Å": 3.27, "neighbours": 1, "spins": "parallel", "J_meV": 7.8}, {"pair": "Ru–Ru", "distance_Å": 4.74, "neighbours": 2, "spins": "parallel", "J_meV": 0.28}, {"pair": "Ru–Ru", "distance_Å": 4.74, "neighbours": 2, "spins": "opposed", "J_meV": 0.19}, {"pair": "Ru–Ru", "distance_Å": 5.72, "neighbours": 2, "spins": "parallel", "J_meV": 3.1}, {"pair": "Ru–Ru", "distance_Å": 7.23, "neighbours": 4, "spins": "opposed", "J_meV": -0.27}, {"pair": "Ru–Ru", "distance_Å": 8.18, "neighbours": 1, "spins": "parallel", "J_meV": 1.3}]}, "ground_state": {"method": "r²SCAN", "program": "dft", "energy_above_hull_meV_per_atom": 20, "magnetic_order": "antiferromagnetic", "kind_of_order_is_decided_in_this_method": false}, "notes_on_the_results": {"notes": ["In this calculation it is a metal.", "All of one atom's couplings add up to: Ru +50.8 meV. In such a sum each counts as positive where it favours this order. The model fades them out between 12 and 24 Å, and each sum is of the faded ones, though the chief couplings are given whole. In the model, parallel spins lie 2.2 meV per spin above this order, with the structure held.", "In the model this order is stable against every small turn, so no spiral, canting or other order lies lower.", "Moments this small change their size as they turn, which the model leaves out, so the temperatures may be wrong by a factor of two or more.", "The magnons are from linear spin-wave theory without anisotropy. The long waves' speed in the slowest direction couldn't be settled. The higher magnons would be broadened by the electrons' spin flips. The model holds these small moments at a fixed size, so its magnons may be far off.", "The response is on a k-mesh of 486 points, with a smearing of 0.1 eV.", "A metal's distant couplings converge slowly. In our test on 142 metals of up to 16 atoms, by the force theorem, a k-mesh 1.5 times as fine, with the couplings faded out by 36 Å, changed the mean-field temperature by a median 1%. It changed those stiffnesses and magnon speeds that we would give as values by a median 3%, and one in ten by over 14%, and it reversed the order's stability against small turns in 9 of the metals.", "The remaining notes are on the crystal's structure and ground state.", "The magnetic order is undecided, since the lowest states are too close to rank with confidence. DFT often gives a metal weak moments that the real one lacks, so this one's may not be real.", "The ground state leaves out spin–orbit coupling, which is strong on Ru, and can change or remove the moments, and with them the order and any gap."]}, "run_times": {"this_property": ["r²SCAN single point (10 atoms, 75 k-points, spin-polarised, light settings): 10 s on 4 vCPUs (AMD EPYC).", "r²SCAN single point with exchange couplings (10 atoms, 486 k-points, spin-polarised): 13 min on 16 vCPUs (Intel Xeon).", "UppASD, classical Heisenberg Monte Carlo temperature scan with the model's ground state and spin waves (4 spins and 2,200 couplings per cell, supercells of some thousands of spins): 7.1 min on 2 vCPUs (Intel Xeon).", "Together these used 3.8 vCPU-hours."]}}